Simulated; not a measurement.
{"formula": "LaNi9Zn2", "space_group": "P4/mbm", "property": "electric field gradients and quadrupole couplings", "method": {"name": "r²SCAN", "program": "our DFT code", "known_error": "In our tests on 74 crystals, none a known magnet or with a U, 83 quadrupole couplings lay typically 10% from the measured ones, but small ones can be far off, and in four salts with nearly degenerate d orbitals Fe's Mössbauer splittings were mostly 1.6 to 3 times too large."}, "notes": ["The gradients are for atoms at rest. Vzz is the tensor's principal value of largest size. A coupling is the size of eQVzz/h, for the isotope's tabulated quadrupole moment Q (Stone, IAEA, INDC(NDS)-0833, 2021). A site's number counts its element's sites in the structure's order.", "The gradients are those of the magnetic state, whose order, uneven filling of the orbitals or slight distortion can give a site a gradient or an asymmetry that the structure's symmetry forbids. Where it makes a site's atoms differ, the largest is given. An NQR line leaves out the hyperfine field of that order, which would split it.", "The remaining notes are on the crystal's structure and ground state.", "r²SCAN can give a metal moments that are too large, or that the real one lacks, and can choose the wrong order."], "caution": "Some of these results are doubtful; see the notes after them.", "values": {"sites": {"La": {"Vzz_1e21_V_per_m2": -2.45, "asymmetry": 0.0, "Vzz_axis": "along c", "isotope": "139La", "quadrupole_coupling_size_MHz": 12.2, "highest_NQR_line_MHz": 2.61}, "Ni1": {"Vzz_1e21_V_per_m2": -0.76, "asymmetry": 0.16, "isotope": "61Ni", "quadrupole_coupling_size_MHz": 2.99, "highest_NQR_line_MHz": 1.5}, "Ni2": {"Vzz_1e21_V_per_m2": -1.94, "asymmetry": 0.54, "isotope": "61Ni", "quadrupole_coupling_size_MHz": 7.61, "highest_NQR_line_MHz": 3.99}, "Ni3": {"Vzz_1e21_V_per_m2": -1.9, "asymmetry": 0.04, "isotope": "61Ni", "quadrupole_coupling_size_MHz": 7.43, "highest_NQR_line_MHz": 3.71}, "Zn": {"Vzz_1e21_V_per_m2": 1.14, "asymmetry": 0.58, "isotope": "67Zn", "quadrupole_coupling_size_MHz": 3.36, "highest_NQR_line_MHz": 0.951}}}, "structure": {"cell": {"a": 8.069, "c": 4.735}, "sites": [["La", "2a", 0, 0, 0], ["Ni", "2c", 0, 0.5, 0.5], ["Ni", "8j", 0.0674, 0.2139, 0.5], ["Ni", "8k", 0.1774, 0.6774, 0.2449], ["Zn", "4g", 0.3841, 0.8841, 0]], "relaxed_in": "r²SCAN", "starting_structure": "a calculated one from the Alexandria database"}, "ground_state": {"method": "r²SCAN", "program": "our DFT code", "energy_above_hull_meV_per_atom": 25, "magnetic_order": "ferromagnetic"}, "notes_on_the_results": {"notes": ["The gradient at Ni1, Ni2 and Ni3 is less sure than the known error says. In our repeats of gradients over 0.3 × 10²¹ V/m² that passed our other checks, our DFT code's and VASP's sizes differed by over a quarter at 17 of 48 sites of Ni and 12 of 44 of Ir, against 4% of all others.", "At Ni1, Ni2, Ni3 and Zn, a coarser mesh of k-points may change the gradient by up to a quarter, or by 0.04 × 10²¹ V/m² where it is small."]}, "run_times": {"this_property": ["Our DFT code, r²SCAN single point with electric field gradients, 2 runs (24 atoms, spin-polarised): 1.7 min (300 k-points) and 1.7 min (576 k-points) on 16 vCPUs."]}}